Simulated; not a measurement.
{"formula": "NH4WCl6", "space_group": "C2/c", "property": "magnetic ground state among collinear orders", "method": {"name": "r²SCAN+U+rVV10 (U = 3 eV on W)", "program": "dft", "known_error": "On oxides and halides with a U in our tests, it told rightly whether a magnet has a net moment or is an antiferromagnet in 158 of 184, missed measured ordered moments by 0.3 μB on average, and gave an order to 10 of 11 that really have none. Its competing phases and elements may have used any of our builds. Put on one zero, their energies agreed within 0.13 meV per atom in nine of ten, but about one magnetic run in fifty ended in another state."}, "notes": ["The moments are spins alone, and a site's is that within a sphere whose radius is about 0.4 of its atom's shortest bond. That holds only a third to three quarters of a 4d or 5d ion's spin.", "The values with spin–orbit coupling rest on a further run, with no atom moved and the spins started along c. All the others leave it out.", "The magnetic orders were compared without spin–orbit coupling, which is strong on W, and can change which is lowest.", "A U can give moments to a compound with one d electron that really has none, as it does the metal SrVO₃, and VO₂, whose ions really pair."], "caution": "Some of these results are doubtful; see the notes after them.", "structure": {"cell": {"a": 11.638, "b": 6.186, "c": 11.819, "beta": 100.68}, "sites": [["N", "4e", 0, 0.1052, 0.25], ["H", "8f", 0.0309, -0.0101, 0.8199], ["H", "8f", 0.0669, 0.2002, 0.2315], ["W", "4c", 0.25, 0.25, 0], ["Cl", "8f", 0.0795, 0.3985, 0.8963], ["Cl", "8f", 0.147, 0.0618, 0.5336], ["Cl", "8f", 0.2099, 0.4081, 0.17]], "relaxed_in": "r²SCAN+U+rVV10 (U = 3 eV on W)", "starting_structure": "a measured one from the Crystallography Open Database"}, "values": {"magnetic_order": "antiferromagnetic", "kind_of_order_is_decided_in_this_method": false, "net_moment_μB_per_formula_unit": 0.0, "site_moments_μB": {"W": [0.64, -0.64]}, "with_spin_orbit": {"sizes_of_spin_moments_μB": {"W": 0.62}}, "without_it_on_the_same_k_points": {"sizes_of_spin_moments_μB": {"W": 0.64}}, "list_of_orders": [{"order": "spins opposed in none of the W–W pairs at 6.19 Å, all at 6.59 Å and all at 6.67 Å", "energy_meV_per_magnetic_atom": -0.6}, {"order": "the ground state's order (spins opposed in none of the W–W pairs at 6.19 Å, none at 6.59 Å and all at 6.67 Å)", "energy_meV_per_magnetic_atom": -0.4}, {"order": "spins opposed in none of the W–W pairs at 6.19 Å, all at 6.59 Å and half at 6.67 Å", "energy_meV_per_magnetic_atom": -0.4}, {"order": "spins opposed in none of the W–W pairs at 6.19 Å, all at 6.59 Å and none at 6.67 Å", "energy_meV_per_magnetic_atom": -0.2}, {"order": "spins opposed in all of the W–W pairs at 6.19 Å, half at 6.59 Å and half at 6.67 Å", "energy_meV_per_magnetic_atom": -0.2}, {"order": "parallel spins", "energy_meV_per_magnetic_atom": 0}]}, "ground_state": {"method": "r²SCAN+U+rVV10", "program": "dft", "energy_above_hull_meV_per_atom": 0}, "notes_on_the_results": {"notes": ["By their coarse meshes of k-points, the list's energies can be several meV off.", "The lowest orders that were compared lie within 1 meV per magnetic atom of each other, so in this method the crystal would order only below about 10 K, if at all, unless other pairs of spins couple more strongly.", "The magnetic order is undecided, since the lowest states are too close to rank with confidence. One of them has a net moment of 1.0 μB per formula unit, and the values are for another. Spins are parallel out to 6.59 Å, and opposed in all of the W–W pairs at 6.67 Å and in all at 7.49 Å. The spins form alternating (001) layers, 5.8 Å apart. With its spins parallel, the net moment is 1.00 μB per formula unit, which counts the spin outside the spheres too.", "This is the lowest state found from ten collinear starts. The list's distances and energies, per W, are from rougher runs with fewer k-points, on the structure relaxed from parallel spins. With the full k-points, and relaxed only where that promised a gain, this state lies 0.4 meV per W below parallel spins. Relaxing this order promised next to no gain, so its structure is the one to which the parallel start relaxed. The order that is lowest in the list has no final run to set against this one, so the pattern of the opposed spins is in doubt. The gap depends on the order: in r²SCAN+U+rVV10 and on the same k-points, another state, with a net moment of 1.0 μB per formula unit, has a gap that is 0.14 eV narrower. In the rougher runs, an opposed order at −0.6 meV per W has a gap in r²SCAN+U+rVV10 that is 0.20 eV wider than parallel spins'. The list leaves out further states, from −0.2 up.", "The electrons with a U may settle in several states, and this is the lowest that a search found in this cell.", "The gap in r²SCAN+U+rVV10 may be too narrow, but a U on Mo or W can also open a gap in a crystal that is really a metal."]}}